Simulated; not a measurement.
{"formula": "Na3BiO(OH)4·2H2O", "space_group": "P-1", "property": "refractive index and optical absorption", "method": {"name": "r²SCAN with spin–orbit coupling, by independent particles, with the shift that would give HSE06's gap without the coupling, and without excitons, local fields or phonons", "program": "dft", "known_error": "In our tests it missed 15 measured gaps of compounds of Tl, Pb or Bi by 0.4 eV on average, mostly too low, and eight refractive indices were 4% too high."}, "notes": ["Each transition is smeared by 0.1 eV, which limits how well an onset is placed.", "Local fields would lower the index and the absorption most for light polarised perpendicular to its layers. In our tests on four layered semiconductors, that index less the one within the layers was 0.2 to 0.6 too high, so a large birefringence may be half the real one, and a small one many times too small or of the wrong sign.", "The remaining notes are on the crystal's structure and ground state.", "Without spin–orbit coupling, a wide gap in r²SCAN+rVV10 of an oxide of Bi is typically within about 10% of the measured edge of absorption.", "With spin–orbit coupling a gap in r²SCAN+rVV10 is usually too narrow, so it needn't be nearer the real one than the gap without."], "values": {"refractive_index_at_long_wavelengths": 1.69, "electronic_permittivity": 2.87, "refractive_index_at_589_nm": 1.72, "refractive_index_at_589_nm_by_polarisation": {"at 19° from c": 1.68, "nearly perpendicular to the bc plane": 1.73, "at 18° from b": 1.76}, "birefringence_at_long_wavelengths": 0.066, "birefringence_at_589_nm": 0.079, "abbe_number": 31, "onset_of_direct_absorption_at_1_per_μm_eV": 5.14, "onset_above_band_gap_eV": 0.07, "onset_of_direct_absorption_at_10_per_μm_eV": 5.21, "direct_absorption_at_589_nm_per_μm": 0, "efficiency_of_an_ideal_solar_cell_0.5_μm_thick_by_direct_absorption_percent": 0.0}, "structure": {"cell": {"a": 6.748, "b": 7.412, "c": 8.024, "alpha": 90.73, "beta": 92.54, "gamma": 115.79}, "sites": [["Na", "2i", 0.0501, 0.3757, 0.3705], ["Na", "2i", 0.2069, 0.1154, 0.633], ["Na", "2i", 0.3075, 0.8616, 0.3584], ["Bi", "2i", 0.4644, 0.6109, 0.6796], ["O", "2i", 0.0886, 0.3772, 0.6565], ["O", "2i", 0.1297, 0.3889, 0.084], ["O", "2i", 0.1808, 0.1206, 0.3502], ["O", "2i", 0.255, 0.799, 0.0655], ["O", "2i", 0.257, 0.1195, 0.924], ["O", "2i", 0.3305, 0.8581, 0.6597], ["O", "2i", 0.431, 0.6226, 0.4217], ["H", "2i", -0.027, 0.3236, 0.0358], ["H", "2i", 0.0492, 0.352, 0.7712], ["H", "2i", 0.2482, 0.004, 0.9931], ["H", "2i", 0.1273, 0.0873, 0.2351], ["H", "2i", 0.1825, 0.5354, 0.0751], ["H", "2i", 0.2218, 0.2126, 0.9894], ["H", "2i", 0.3224, 0.8821, 0.7776], ["H", "2i", 0.404, 0.8161, 0.0514]], "relaxed_in": "r²SCAN+rVV10", "starting_structure": "a measured one from the Crystallography Open Database"}, "ground_state": {"method": "r²SCAN+rVV10", "program": "dft", "energy_above_hull_meV_per_atom": 0, "magnetic_order": "none"}, "notes_on_the_results": {"notes": ["Every transition is moved up by 0.78 eV, which without the coupling would make the least direct gap 5.48 eV, as in HSE06. The coupling narrows r²SCAN's least direct gap by 0.35 eV, to 4.35 eV, which the shift makes 5.14 eV. It narrows r²SCAN's band gap by 0.35 eV, and the same change turns the 5.41 eV in HSE06 into 5.07 eV.", "The polarisations' onsets lie close together: their spread, from where one reaches 1 per μm to where all do, is 0.03 eV.", "Up to 12 eV, the mean ε₂, smoothed by 0.1 eV, has peaks of 3.0 at 5.5 eV and 2.8 at 7.1 eV.", "Without the coupling, by the same functional and shift, absorption would reach 1 per μm at 5.48 eV, which is 0.07 eV above its band gap of 5.41 eV; the spread between polarisations would be 0.09 eV; the index at 589 nm would be 1.71; the Abbe number would be 34.4; a film's efficiency would be 0.0%.", "The remaining notes are on the crystal's structure and ground state.", "Its volume ends 6% smaller than in the measured structure from which it began. The calculation leaves out thermal and zero-point expansion."]}, "run_times": {"this_property": ["r²SCAN single point, 2 runs (38 atoms): 4 s (36 k-points) and 17 s (120 k-points) on 16 vCPUs (AMD EPYC).", "r²SCAN single point with band energies, 3 runs (38 atoms, 36 k-points): from 8 s (bands at 15 k-points) to 17 s (bands at 132 k-points) on 16 vCPUs (AMD EPYC), summing to 38 s.", "HSE06 single point with band energies (38 atoms, 18 k-points, bands at 8 k-points): 27 s on 16 vCPUs (AMD EPYC).", "r²SCAN+SOC single point with band energies (38 atoms, 36 k-points, with a search for the band edges over many further k-points): 20 s on 16 vCPUs (AMD EPYC).", "r²SCAN+SOC single point with independent-particle optics (38 atoms, 48 k-points, 384-point k-mesh for the optics, 364 bands): 13 min on 16 vCPUs (AMD EPYC).", "r²SCAN single point with independent-particle optics, 2 runs (38 atoms, 48 k-points, 182 bands): 37 s (k·p interpolation between the k-points) and 69 s (384-point k-mesh for the optics) on 16 vCPUs (AMD EPYC).", "Together these used 4.5 vCPU-hours."]}}